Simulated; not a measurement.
{"formula": "C8H10BaN2O7", "space_group": "C2/c", "property": "surface energy and band edges", "of": {"face": "(1 1 -1)", "termination": "H2O (out of CH4O2N), with CH at 0.62 Å, C (out of CO) at 0.88 Å, O (out of CO) at 0.97 Å, H at 1.54 Å, BaCO at 1.66 Å, CH2ON (out of CH4O2N) at 1.92 Å and CON at 2.26 Å beneath it as cut"}, "method": {"name": "r²SCAN+rVV10 on a slab, with HSE06 for the band edges that are marked so", "program": "dft", "known_error": "In our tests on ten faces, ionisation energies were on average 0.4 eV off in HSE06 and 0.8 in r²SCAN, and up to 1.1 and 1.7 too low (MgO), and seven faces' affinities 0.3 and 0.4 eV off on average, and up to 0.9 and 1.2; the surface energy is untested."}, "notes": ["The band edges are the crystal's own, and leave out the face's states in the gap.", "The cut isn't flat, but goes round some atoms.", "The cut breaks 6.4 Ba–O (2.76 to 3.02 Å) bonds per nm², for the two new faces together.", "The slab is bare and stoichiometric. A learned potential (PET-OMat) chose its cut and starting positions, from which r²SCAN+rVV10 relaxed it, with its middle held. A reconstruction may have been missed.", "The remaining notes are on the crystal's structure and ground state.", "The gap in r²SCAN+rVV10 is typically 20 to 30% too narrow, by our tests."], "caution": "Some of these results are doubtful; see the notes after them.", "structure": {"cell": {"a": 4.565, "b": 13.162, "c": 17.715, "beta": 94.51}, "sites": [["Ba", "4e", 0, 0.075, 0.25], ["C", "8f", 0.0655, 0.4313, 0.1448], ["C", "8f", 0.0865, 0.2077, 0.0594], ["C", "8f", 0.1207, 0.3718, 0.4161], ["C", "8f", 0.2033, 0.3555, 0.9816], ["O", "4e", 0, 0.7257, 0.25], ["O", "8f", 0.0484, 0.1673, 0.3906], ["O", "8f", 0.0433, 0.4873, 0.8334], ["O", "8f", 0.1877, 0.1036, 0.8319], ["N", "8f", 0.0529, 0.3054, 0.0402], ["H", "8f", 0.0429, 0.3856, 0.938], ["H", "8f", 0.07, 0.2265, 0.7897], ["H", "8f", 0.1737, 0.0797, 0.9934], ["H", "8f", 0.2355, 0.4261, 0.4542], ["H", "8f", 0.2158, 0.1721, 0.6115]], "relaxed_in": "r²SCAN+rVV10", "starting_structure": "a measured one from the Crystallography Open Database", "slab": {"atoms": 280, "thickness_A": 21.3, "surface_cell": {"a": 6.97, "b": 17.94, "gamma": 93.3}}}, "values": {"surface_energy_J_per_m2": 0.31, "ionisation_energy_eV": 6.13, "electron_affinity_eV": 1.89, "ionisation_energy_hse06_eV": 6.86, "electron_affinity_hse06_eV": 1.46, "gap_at_face_eV": 3.74, "filled_surface_states_above_valence_top_eV": 0.5, "tensile_surface_stress_averaged_over_directions_N_per_m": 0.3, "outer_atoms_move_out_from_slab_middle_A": {"H": 0.16, "O": -0.08}}, "ground_state": {"method": "r²SCAN+rVV10", "program": "dft", "energy_above_hull_meV_per_atom": 149, "magnetic_order": "none"}, "notes_on_the_results": {"notes": ["Relaxing moves H atoms by up to 1.1 Å, so the values are of a face that has rearranged, and may no longer end as it was cut."]}, "run_times": {"this_property": ["The learned potential PET-OMat, first guess at the structure, which DFT may not use (56 atoms): 13 s on 4 vCPUs (Intel Xeon).", "The learned potential PET-OMat, screening and relaxations of candidate slabs, 6 runs: from 8 s (at most 128 atoms) to 19 min (at most 128 atoms, 4 faces) on 16 vCPUs, summing to 50 min.", "r²SCAN+rVV10 relaxation in a fixed cell, 6 runs (3 k-points, cell with vacuum): from 60 s (168 atoms, 11 steps) to 5.1 min (280 atoms, 10 steps) on 16 vCPUs, summing to 18 min.", "r²SCAN+rVV10 single point, 17 runs: from 11 s (56 atoms, 36 k-points) to 30 min (280 atoms, 32 k-points, cell with vacuum) on 16 vCPUs, summing to 64 min.", "r²SCAN+rVV10 single point with band energies, 5 runs: from 5 s (56 atoms, 12 k-points, bands at 1 k-point) to 4.0 min (280 atoms, 6 k-points, bands at 11 k-points, cell with vacuum) on 16 vCPUs, summing to 11 min.", "HSE06 single point with band energies (56 atoms, 12 k-points, bands at 3 k-points): 21 s on 16 vCPUs (AMD EPYC).", "HSE06 single point, 3 runs (168 atoms, 2 k-points, cell with vacuum): 1.9 to 2.2 min each on 16 vCPUs, summing to 6.1 min.", "Together these used 40 vCPU-hours.", "These runs were for 5 cuts of its faces together."]}}